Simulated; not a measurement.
{"formula": "BiIn2WO8", "space_group": "Cmmm", "property": "orbital make-up of the electronic states", "method": {"name": "r²SCAN, with Löwdin's projections of the states", "program": "our DFT code", "known_error": "In our tests on 61 crystals, our DFT code and VASP agreed within 0.05 eV on a centre and 1 point on a share nine times in ten, but another choice of orbitals often changes a share by 10 to 60% of itself, and typically moves a centre by 0.1 eV, or by 0.3 for an early metal's d and 0.7 for a metal's p."}, "notes": ["Our DFT code projects the states on free atoms' orbitals, made orthogonal by Löwdin's method, and our own script averages over energy, so counts and shares are approximate.", "A shell's centre is the mean energy of the middle 80% of its filled states, over all its element's atoms, and its marks are the means around their 10% and 90% points. Its count includes its share of the bonds, so a formally empty shell has one too.", "What a shell has below the lowest energy that is counted, as in the 2s bands of N, O and F, is left out, so its count can be short.", "Energies are from the Fermi level, and states are counted down to −12 eV, or −17 for Bi 6s and In 5s. A shell may have gaps between its marks, so its centre is a mean and needn't be a level. Weight in a distant band can pull a mark far out, and the centre too.", "Densities of states are of both spins, and are converged to about 5%, except beside narrow peaks and in dips. Those at the Fermi level are averaged over about 0.1 eV, so beside a steep edge they take in its tail.", "The rest of the states lies in shells that aren't named, such as most elements' outer s, or in no orbital, as between the atoms. Most metals' empty p shells aren't projected on, so their neighbours' counts and shares take in part of that weight.", "These states are calculated without spin–orbit coupling, which would split Bi 6p, In 5p and W 5d."], "structure": {"cell": {"a": 6.783, "b": 6.955, "c": 6.613}, "sites": [["Bi", "2a", 0, 0, 0], ["In", "4l", 0, 0.5, 0.2593], ["W", "2d", 0, 0, 0.5], ["O", "4g", 0.3132, 0, 0], ["O", "4h", 0.2848, 0, 0.5], ["O", "8n", 0, 0.1865, 0.2846]], "relaxed_in": "r²SCAN", "starting_structure": "a calculated one from the Alexandria database"}, "values": {"filled_shells": {"Bi 6s": {"electrons_per_atom": 1.5, "centre_eV": -8.88, "lower_mark_eV": -10.6, "upper_mark_eV": -1.0}, "Bi 6p": {"electrons_per_atom": 1.1, "centre_eV": -4.91, "lower_mark_eV": -6.4, "upper_mark_eV": -3.0}, "In 5s": {"electrons_per_atom": 0.5, "centre_eV": -6.05, "lower_mark_eV": -7.2, "upper_mark_eV": -3.6}, "In 5p": {"electrons_per_atom": 0.7, "centre_eV": -4.34, "lower_mark_eV": -6.4, "upper_mark_eV": -2.5}, "W 5d": {"electrons_per_atom": 3.0, "centre_eV": -5.2, "lower_mark_eV": -6.8, "upper_mark_eV": -2.7}, "O 2p": {"electrons_per_atom": 4.9, "centre_eV": -3.37, "lower_mark_eV": -6.2, "upper_mark_eV": -1.7}}, "states_at_the_fermi_level_per_eV_per_atom": 0.12, "mean_states_per_eV_per_atom_in_ranges_from_the_fermi_level": {"−1.5 to 0 eV": 0.15, "−0.3 to 0 eV": 0.097, "0 to 0.3 eV": 0.14, "0 to 1.5 eV": 0.055}, "shares_at_the_fermi_level_percent": {"O 2p": 61, "Bi 6s": 21, "W 5d": 10, "In 5p": 1, "Bi 6p": 1, "In 5s": 1, "the rest": 5}, "states_at_the_fermi_level_per_eV_per_atom_of_its_element": {"Bi 6s": 0.31, "Bi 6p": 0.019, "In 5s": 0.005, "In 5p": 0.01, "W 5d": 0.15, "O 2p": 0.11}}, "ground_state": {"method": "r²SCAN", "program": "our DFT code", "energy_above_hull_meV_per_atom": 70, "magnetic_order": "none"}, "notes_on_the_results": {"notes": ["Within 1.5 eV of the Fermi level the density of states, per eV and atom and averaged over about 0.1 eV, is highest (0.71) at the lower end of that range. Within 1.5 eV of the Fermi level it is lowest (0.000) at +1.45 eV.", "The remaining notes are on the crystal's structure and ground state.", "The ground state's Fermi level lies about 1.0 eV below a gap of about 0.8 eV, with 1 hole between them for every 12 atoms."]}, "run_times": {"this_property": ["Our DFT code, r²SCAN single point with density of states (12 atoms, 384 k-points, 1,960-point k-mesh for the density of states): 30 s on 16 vCPUs (Intel Xeon)."]}}